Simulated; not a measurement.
{"formula": "RbPbVS4", "space_group": "P2_1/m", "property": "orbital make-up of the electronic states", "method": {"name": "r²SCAN+rVV10, with Löwdin's projections of the states", "program": "our DFT code", "known_error": "In our tests on 61 crystals, our DFT code and VASP agreed within 0.05 eV on a centre and 1 point on a share nine times in ten, but another choice of orbitals often changes a share by 10 to 60% of itself, and typically moves a centre by 0.1 eV, or by 0.3 for an early metal's d and 0.7 for a metal's p."}, "notes": ["Our DFT code projects the states on free atoms' orbitals, made orthogonal by Löwdin's method, and our own script averages over energy, so counts and shares are approximate.", "A shell's centre is the mean energy of the middle 80% of its filled states, over all its element's atoms, and its marks are the means around their 10% and 90% points. Its count includes its share of the bonds, so a formally empty shell has one too.", "Energies are from the valence-band top, and states are counted down to −17 eV. A shell may have gaps between its marks, so its centre is a mean and needn't be a level. Weight in a distant band can pull a mark far out, and the centre too.", "The shares of the highest filled and the lowest empty state are means over any states that are degenerate with them. Those within 0.3 eV can differ, since a flatter band nearby can outweigh that state.", "The rest of the states lies in shells that aren't named, such as most elements' outer s, or in no orbital, as between the atoms. Most metals' empty p shells aren't projected on, so their neighbours' counts and shares take in part of that weight.", "These states are calculated without spin–orbit coupling, which would split Pb 6p and Rb 4p."], "caution": "The crystal's structure or ground state is in some doubt; see the notes after the results.", "structure": {"cell": {"a": 6.739, "b": 6.76, "c": 8.775, "beta": 107.63}, "sites": [["Rb", "2e", 0.2185, 0.25, 0.4297], ["Pb", "2e", 0.2506, 0.25, 0.9443], ["V", "2e", 0.6984, 0.25, 0.8128], ["S", "2e", 0.8915, 0.25, 0.6576], ["S", "2e", 0.8904, 0.25, 0.0574], ["S", "4f", 0.5046, 0.4988, 0.2261]], "relaxed_in": "r²SCAN+rVV10", "starting_structure": "a calculated one from the Alexandria database"}, "values": {"filled_shells": {"Rb 4p": {"electrons_per_atom": 6.0, "centre_eV": -9.83, "lower_mark_eV": -9.9, "upper_mark_eV": -9.8}, "Pb 6s": {"electrons_per_atom": 1.9, "centre_eV": -6.4, "lower_mark_eV": -8.6, "upper_mark_eV": -0.9}, "Pb 6p": {"electrons_per_atom": 1.4, "centre_eV": null, "lower_mark_eV": null, "upper_mark_eV": -1.2}, "V 3d": {"electrons_per_atom": 3.7, "centre_eV": -2.2, "lower_mark_eV": null, "upper_mark_eV": -1.1}, "S 3p": {"electrons_per_atom": 4.6, "centre_eV": -1.74, "lower_mark_eV": -3.1, "upper_mark_eV": -0.4}}, "shares_within_0.3_eV_of_the_valence_band_top_percent": {"S 3p": 88, "Pb 6s": 5, "V 3d": 4, "Pb 6p": 1, "the rest": 2}, "shares_within_0.3_eV_of_the_conduction_band_bottom_percent": {"V 3d": 68, "S 3p": 19, "Pb 6p": 9, "the rest": 4}, "shares_of_the_highest_filled_state_percent": {"S 3p": 81, "Pb 6s": 10, "V 3d": 6, "Pb 6p": 2, "the rest": 2}, "shares_of_the_lowest_empty_state_percent": {"V 3d": 70, "Pb 6p": 15, "S 3p": 11, "the rest": 4}}, "ground_state": {"method": "r²SCAN+rVV10", "program": "our DFT code", "energy_above_hull_meV_per_atom": 0, "magnetic_order": "none"}, "notes_on_the_results": {"notes": ["Part of Pb 6p lies far down, among the s bands, which pull its lower mark down to −11.8 eV, and can pull its centre too, which comes out at −3.85 eV, so neither is given as a value.", "Part of V 3d lies far down, among the s bands, which pull its lower mark down to −5.7 eV, so that isn't given as a value.", "The highest energy at which Rb 4p holds most of the states is −9.69 eV, and the next band begins 2.30 eV above that.", "The remaining notes are on the crystal's structure and ground state.", "Spin–orbit coupling narrows the gap in r²SCAN+rVV10 little, if at all. In our tests on such compounds of Pb, Bi or Po, that gap was typically 20 to 30% narrower than HSE06's, which may itself be too wide."]}, "run_times": {"this_property": ["Our DFT code, r²SCAN+rVV10 single point with density of states (14 atoms, 48 k-points, 504-point k-mesh for the density of states): 28 s on 16 vCPUs (AMD EPYC)."]}}